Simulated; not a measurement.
{"formula": "Mg2RhO2(BO3)", "space_group": "Pbam", "property": "refractive index and optical absorption", "method": {"name": "r²SCAN by independent particles, moved to HSE06's gap, without excitons, local fields, phonons or spin–orbit coupling", "program": "dft", "known_error": "In our tests on 54 crystals with direct gaps over 1.2 eV, it missed the refractive index measured below the gap by 3% on average, while Abbe numbers were about a quarter too high, and absorption near the edge was often only half the measured."}, "notes": ["If this gap lies between the filled and the empty d levels of Rh, excitations within that shell can absorb light far below it.", "The onsets share the error of HSE06's gap. In our tests on 13 compounds of Ru, Rh or Os without moments, to which it gave under 2.3 eV, HSE06's gap was always wider than the measured one, by 0.35 eV on average.", "The remaining notes are on the crystal's structure and ground state.", "In our tests on compounds of Rh, Ir, Pd, Pt or Au with oxygen or a halogen, the gap in r²SCAN was typically 30 to 50% narrower than HSE06's, which may itself be too wide."], "structure": {"cell": {"a": 9.201, "b": 12.188, "c": 3.093}, "sites": [["Mg", "2a", 0, 0, 0], ["Mg", "2d", 0, 0.5, 0.5], ["Mg", "4g", 0.0026, 0.2818, 0], ["Rh", "4h", 0.2437, 0.1114, 0.5], ["B", "4h", 0.229, 0.8595, 0.5], ["O", "4g", 0.1072, 0.1421, 0], ["O", "4g", 0.1137, 0.577, 0], ["O", "4h", 0.123, 0.358, 0.5], ["O", "4h", 0.1481, 0.9563, 0.5], ["O", "4h", 0.1498, 0.7625, 0.5]], "relaxed_in": "r²SCAN", "starting_structure": "a guess, made by putting other elements into another crystal's structure, and relaxing or resizing it with learned potentials"}, "values": {"refractive_index_at_long_wavelengths": 1.97, "electronic_permittivity": 3.87, "refractive_index_at_589_nm": 2.02, "refractive_index_at_589_nm_by_polarisation": {"along a": 1.98, "along b": 1.95, "along c": 2.11}, "birefringence_at_long_wavelengths": 0.124, "birefringence_at_589_nm": 0.156, "abbe_number": 25, "onset_of_direct_absorption_at_1_per_μm_eV": 3.84, "onset_above_band_gap_eV": 0.3, "onset_of_direct_absorption_at_10_per_μm_eV": 4.03, "direct_absorption_at_589_nm_per_μm": 0, "efficiency_of_an_ideal_solar_cell_0.5_μm_thick_by_direct_absorption_percent": 0.3}, "ground_state": {"method": "r²SCAN", "program": "dft", "energy_above_hull_meV_per_atom": 0, "magnetic_order": "none"}, "notes_on_the_results": {"notes": ["Every transition is moved up by 1.59 eV, which makes the least direct gap 3.54 eV, as in HSE06. That is also its band gap.", "The transition across r²SCAN's least direct gap, at Γ, is forbidden or nearly so: its Kane energy 2|p|²/m is under 0.01 eV. The first transition at that point whose mean Kane energy is 1 eV or more lies 2.63 eV higher.", "Direct absorption that is under 1 per μm, but can still matter in a thick piece, begins at the least direct gap of 3.54 eV.", "The polarisations' onsets lie close together: their spread, from where one reaches 1 per μm to where all do, is 0.04 eV.", "Up to 11 eV, the mean ε₂, smoothed by 0.1 eV, has peaks of 2.0 at 4.7 eV, 6.2 at 7.0 eV, 5.9 at 7.6 eV and 2.0 at 9.9 eV."]}, "run_times": {"this_property": ["HSE06 single point with band energies (36 atoms, 24 k-points, bands at 7 k-points): 31 s on 16 vCPUs (AMD EPYC).", "r²SCAN single point with independent-particle optics (36 atoms, 60 k-points, 30-point k-mesh for the optics, 246 bands, k·p interpolation between the k-points): 2.5 min on 4 vCPUs (AMD EPYC).", "r²SCAN single point with independent-particle optics (36 atoms, 60 k-points, 1 k-point for the optics, 67 empty bands): 42 s on 4 vCPUs (AMD EPYC).", "Together these used 21 vCPU-minutes."]}}